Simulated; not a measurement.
{"formula": "YNiO3", "space_group": "P6_3cm", "property": "electric field gradients and quadrupole couplings", "method": {"name": "r²SCAN+U (U = 2.4 eV on Ni)", "program": "our DFT code", "known_error": "In our tests on 74 crystals, none a known magnet or with a U, 83 quadrupole couplings lay typically 10% from the measured ones, but small ones can be far off, and in four salts with nearly degenerate d orbitals Fe's Mössbauer splittings were mostly 1.6 to 3 times too large."}, "notes": ["The gradients are for atoms at rest. Vzz is the tensor's principal value of largest size. A coupling is the size of eQVzz/h, for the isotope's tabulated quadrupole moment Q (Stone, IAEA, INDC(NDS)-0833, 2021). A site's number counts its element's sites in the structure's order.", "The gradient at Ni is less sure than the known error says. In our repeats of gradients over 0.3 × 10²¹ V/m² that passed our other checks, our DFT code's and VASP's sizes differed by over a quarter at 17 of 48 sites of Ni and 12 of 44 of Ir, against 4% of all others.", "The gradients are those of the magnetic state, whose order, uneven filling of the orbitals or slight distortion can give a site a gradient or an asymmetry that the structure's symmetry forbids. Where it makes a site's atoms differ, the largest is given. An NQR line leaves out the hyperfine field of that order, which would split it.", "The remaining notes are on the crystal's structure and ground state.", "r²SCAN+U can choose the wrong magnetic order, or give one to a crystal that really has none."], "caution": "Some of these results are doubtful; see the notes after them.", "values": {"sites": {"Y1": {"Vzz_1e21_V_per_m2": 0.08, "asymmetry": 0.0}, "Y2": {"Vzz_1e21_V_per_m2": 5.6, "asymmetry": 0.0}, "Ni": {"Vzz_1e21_V_per_m2": -7.13, "asymmetry": 0.07, "isotope": "61Ni", "quadrupole_coupling_size_MHz": 27.9, "highest_NQR_line_MHz": 14.0}, "O1": {"Vzz_1e21_V_per_m2": -13.1, "asymmetry": 0.0, "Vzz_axis": "along c", "isotope": "17O", "quadrupole_coupling_size_MHz": 8.08, "highest_NQR_line_MHz": 2.42}, "O2": {"Vzz_1e21_V_per_m2": -13.0, "asymmetry": 0.0, "Vzz_axis": "along c", "isotope": "17O", "quadrupole_coupling_size_MHz": 8.03, "highest_NQR_line_MHz": 2.41}, "O3": {"Vzz_1e21_V_per_m2": 9.1, "asymmetry": 0.05, "Vzz_axis": "towards a neighbouring Ni", "isotope": "17O", "quadrupole_coupling_size_MHz": 5.63, "highest_NQR_line_MHz": 1.69}, "O4": {"Vzz_1e21_V_per_m2": 9.08, "asymmetry": 0.04, "Vzz_axis": "along c (towards a neighbouring Ni)", "isotope": "17O", "quadrupole_coupling_size_MHz": 5.62, "highest_NQR_line_MHz": 1.69}}}, "structure": {"cell": {"a": 6.099, "c": 11.31}, "sites": [["Y", "2a", 0, 0, 0], ["Y", "4b", "1/3", "2/3", 0.0426], ["Ni", "6c", 0.3348, 0, 0.275], ["O", "2a", 0, 0, 0.296], ["O", "4b", "1/3", "2/3", 0.258], ["O", "6c", 0.3078, 0, 0.113], ["O", "6c", 0.3576, 0, 0.4373]], "relaxed_in": "r²SCAN+U (U = 2.4 eV on Ni)", "starting_structure": "a calculated one from the Alexandria database"}, "ground_state": {"method": "r²SCAN+U", "program": "our DFT code", "energy_above_hull_meV_per_atom": 126, "magnetic_order": "antiferromagnetic", "kind_of_order_is_decided_in_this_method": false}, "notes_on_the_results": {"notes": ["By Löwdin's projections, O1's p orbital along the axis of Vzz holds 1.84 electrons, and the two across it 1.61 each on average; O2's p orbital along the axis of Vzz holds 1.84 electrons, and the two across it 1.59 each on average; O3's p orbital along the axis of Vzz holds 1.54 electrons, and the two across it 1.74 each on average. These counts move charge from anions to cations, so they compare only between sites with like neighbours, and to about 0.03 electron. In our tests such counts followed large changes of a gradient, but not always those of about 10%.", "At Y1, Y2 and Ni, a coarser mesh of k-points may change the gradient by up to a quarter, or by 0.04 × 10²¹ V/m² where it is small.", "The remaining notes are on the crystal's structure and ground state.", "The crystal lies 126 meV per atom above another structure of this formula, one from the Materials Project in space group Pnma.", "The magnetic order is undecided, since the lowest states are too close to rank with confidence.", "The electrons with a U may settle in several states, and this is the lowest that a search found in this cell.", "The crystal comes out as a metal with its U, which suits insulators: a U favours moments, and an order of charges or orbitals that would open a gap can be missed."]}, "run_times": {"this_property": ["Our DFT code, r²SCAN+U single point with electric field gradients, 2 runs (30 atoms, spin-polarised): 67 s (196 k-points) and 1.9 min (405 k-points) on 16 vCPUs (AMD EPYC).", "Our DFT code, r²SCAN+U single point (30 atoms, 320 k-points, spin-polarised): 1.8 min on 16 vCPUs (AMD EPYC).", "Together these used 78 vCPU-minutes."]}}